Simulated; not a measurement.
{"formula": "Sr2In3Ge", "space_group": "Pmm2", "property": "electric field gradients and quadrupole couplings", "method": {"name": "r²SCAN", "program": "dft", "known_error": "In our tests on 74 crystals, 83 quadrupole couplings of various elements lay typically 10% from the measured ones, and within 25% four times in five, though small ones can be far off."}, "notes": ["The gradients are for atoms at rest. Vzz is the tensor's principal value of largest size. A coupling is the size of eQVzz/h, for the isotope's tabulated quadrupole moment Q (Stone, IAEA, INDC(NDS)-0833, 2021). A site's number counts its element's sites in the structure's order.", "Spin–orbit coupling is left out, which can move the gradients at and beside In. In our tests it moved some heavy elements' by next to nothing, and Bi's in Bi₂Se₃ by over half."], "caution": "Some of these results are doubtful; see the notes after them.", "values": {"sites": {"Sr1": {"Vzz_1e21_V_per_m2": -1.45, "asymmetry": 0.47, "isotope": "87Sr", "quadrupole_coupling_size_MHz": 10.7, "highest_NQR_line_MHz": 1.75}, "Sr2": {"Vzz_1e21_V_per_m2": 1.43, "asymmetry": 0.73, "isotope": "87Sr", "quadrupole_coupling_size_MHz": 10.6, "highest_NQR_line_MHz": 1.68}, "In1": {"Vzz_1e21_V_per_m2": 4.57, "asymmetry": 0.34, "Vzz_axis": "along b", "isotope": "115In", "quadrupole_coupling_size_MHz": 85.4, "highest_NQR_line_MHz": 14.1}, "In2": {"Vzz_1e21_V_per_m2": 5.27, "asymmetry": 0.67, "Vzz_axis": "along a", "isotope": "115In", "quadrupole_coupling_size_MHz": 98.4, "highest_NQR_line_MHz": 15.8}, "In3": {"Vzz_1e21_V_per_m2": -7.04, "asymmetry": 0.95, "Vzz_axis": "along b", "isotope": "115In", "quadrupole_coupling_size_MHz": 131, "highest_NQR_line_MHz": 20.2}, "Ge": {"Vzz_1e21_V_per_m2": -5.54, "asymmetry": 0.94, "isotope": "73Ge", "quadrupole_coupling_size_MHz": 26.3, "highest_NQR_line_MHz": 4.05}}}, "structure": {"cell": {"a": 4.824, "b": 4.72, "c": 8.067}, "sites": [["Sr", "1a", 0, 0, 0], ["Sr", "1b", 0, 0.5, 0.4805], ["In", "1c", 0.5, 0, 0.3202], ["In", "1c", 0.5, 0, 0.6618], ["In", "1d", 0.5, 0.5, 0.8313], ["Ge", "1d", 0.5, 0.5, 0.1585]], "relaxed_in": "r²SCAN", "starting_structure": "a calculated one from the Alexandria database"}, "ground_state": {"method": "r²SCAN", "program": "dft", "energy_above_hull_meV_per_atom": 73, "magnetic_order": "none"}, "notes_on_the_results": {"notes": ["By Löwdin's projections, In1's p orbital along the axis of Vzz holds 0.64 electrons, and the two across it 0.79 each on average; In2's p orbital along the axis of Vzz holds 0.82 electrons, and the two across it 0.77 each on average; In3's p orbital along the axis of Vzz holds 0.78 electrons, and the two across it 0.75 each on average. These counts move charge from anions to cations, so they compare only between sites with like neighbours, and to about 0.03 electron. In our tests an imbalance of under 0.2 electron followed the gradient poorly.", "At Sr1, Sr2 and Ge, a coarser mesh of k-points may change the gradient by up to a quarter, or by 0.04 × 10²¹ V/m² where it is small.", "Where the asymmetry is near 1, Vzz's sign and axis say little."]}, "run_times": {"this_property": ["r²SCAN single point with electric field gradients (6 atoms, 2,184 k-points): 37 s on 16 vCPUs (Intel Xeon).", "r²SCAN single point with electric field gradients (6 atoms, 1,000 k-points): 63 s on 4 vCPUs (Intel Xeon).", "r²SCAN single point (6 atoms, 486 k-points): 50 s on 4 vCPUs (Intel Xeon).", "Together these used 17 vCPU-minutes."]}}